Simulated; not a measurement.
{"formula": "Mn12Rh4N", "space_group": "P2/m", "property": "orbital make-up of the electronic states", "method": {"name": "r²SCAN, with Löwdin's projections of the states", "program": "our DFT code", "known_error": "In our tests on 61 crystals, our DFT code and VASP agreed within 0.05 eV on a centre and 1 point on a share nine times in ten, but another choice of orbitals often changes a share by 10 to 60% of itself, and typically moves a centre by 0.1 eV, or by 0.3 for an early metal's d and 0.7 for a metal's p."}, "notes": ["Our DFT code projects the states on free atoms' orbitals, made orthogonal by Löwdin's method, and our own script averages over energy, so counts and shares are approximate.", "A shell's centre is the mean energy of the middle 80% of its filled states, over all its element's atoms, and its marks are the means around their 10% and 90% points. Its count includes its share of the bonds, so a formally empty shell has one too.", "What a shell has below the lowest energy that is counted, as in the 2s bands of N, O and F, is left out, so its count can be short.", "Energies are from the Fermi level, and states are counted down to −12 eV. A shell may have gaps between its marks, so its centre is a mean and needn't be a level. Weight in a distant band can pull a mark far out, and the centre too.", "Densities of states are of both spins, and are converged to about 5%, except beside narrow peaks and in dips. Those at the Fermi level are averaged over about 0.1 eV, so beside a steep edge they take in its tail.", "The rest of the states lies in shells that aren't named, such as most elements' outer s, or in no orbital, as between the atoms. Most metals' empty p shells aren't projected on, so their neighbours' counts and shares take in part of that weight.", "The remaining notes are on the crystal's structure and ground state.", "r²SCAN can give a metal moments that are too large, or that the real one lacks, and can choose the wrong order.", "r²SCAN's large moments on Mn made several metals' volumes over 5% too large in our tests."], "structure": {"cell": {"a": 4.442, "b": 5.717, "c": 9.115, "beta": 89.1}, "sites": [["Mn", "2m", 0.2765, 0, 0.833], ["Mn", "2n", 0.246, 0.5, 0.3403], ["Mn", "4o", 0.2522, 0.2565, 0.6015], ["Mn", "4o", 0.2401, 0.248, 0.1037], ["Rh", "2m", 0.2448, 0, 0.3622], ["Rh", "2n", 0.2706, 0.5, 0.8538], ["N", "1a", 0, 0, 0]], "relaxed_in": "r²SCAN", "starting_structure": "a calculated one from the Alexandria database"}, "values": {"filled_shells": {"Mn 3d": {"electrons_per_atom": 5.5, "centre_eV": -3.35, "lower_mark_eV": -4.9, "upper_mark_eV": -1.4}, "Rh 4d": {"electrons_per_atom": 8.5, "centre_eV": -2.79, "lower_mark_eV": -4.7, "upper_mark_eV": -1.2}, "N 2p": {"electrons_per_atom": 4.4, "centre_eV": -6.03, "lower_mark_eV": -7.4, "upper_mark_eV": -2.1}}, "states_at_the_fermi_level_per_eV_per_atom": 0.44, "mean_states_per_eV_per_atom_in_ranges_from_the_fermi_level": {"−1.5 to 0 eV": 0.59, "−0.3 to 0 eV": 0.45, "0 to 0.3 eV": 0.43, "0 to 1.5 eV": 0.88}, "shares_at_the_fermi_level_percent": {"Mn 3d": 54, "Rh 4d": 15, "N 2p": 1, "the rest": 29}, "states_at_the_fermi_level_per_eV_per_atom_of_its_element": {"Mn 3d": 0.34, "Rh 4d": 0.28, "N 2p": 0.11}}, "ground_state": {"method": "r²SCAN", "program": "our DFT code", "energy_above_hull_meV_per_atom": 15, "magnetic_order": "ferrimagnetic"}, "notes_on_the_results": {"notes": ["Within 1.5 eV of the Fermi level the density of states, per eV and atom and averaged over about 0.1 eV, is highest (1.48) at the upper end of that range. Within 1.5 eV of the Fermi level it is lowest (0.41) at +0.10 eV."]}, "run_times": {"this_property": ["Our DFT code, r²SCAN single point with density of states (17 atoms, 192 k-points, 1,440-point k-mesh for the density of states, spin-polarised): 5.5 min on 16 vCPUs (Intel Xeon)."]}}